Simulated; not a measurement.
{"formula": "Ca3BiN", "space_group": "Pm-3m", "property": "point defect", "of": {"defect": "O on Bi's site"}, "method": {"name": "r²SCAN supercell at one k-point, searched from several starting structures in PBEsol, relaxed in VASP, given its energies by single points in our DFT code, corrected for its size, and set against HSE06's band edges", "program": "VASP 6.6.1 for the supercells' structures, with our DFT code for their energies, our DFT code for the band edges and the permittivity, and pydefect 0.10.1 for the correction", "known_error": "Twenty donors' levels were 0.15 eV from measured ones on average, but the seven deeper than 0.1 eV were 0.4 off and the worst 1.4; formation energies were 0.5 eV off for Schottky and Frenkel pairs, nearly all in halides, and a like calculation of neutral oxygen vacancies was 0.8 eV off. All those tests but the oxygen vacancies' had VASP's energies for the supercells, and not our DFT code's. The cells weren't relaxed again in our DFT code, which would usually change the energies only slightly. A capture's relaxation and emission peak are more sensitive to that."}, "notes": ["Charges from +1 to −1 were calculated, in a supercell of 50 atoms whose images lie 10.9 Å apart. There, at one mean-value k-point, away from Γ, VASP relaxed ten defect structures with PBEsol, and then, with r²SCAN, the best at each charge that the defect held. A relaxation stops, often at its first step in the second functional, once it is predicted to gain under 4 meV more in the first or 8 meV in the second, and that gain is counted. One that runs out of steps may have up to 50 meV left. The size correction (after Kumagai and Oba) uses a static permittivity of 24.", "N₂ and O₂ are taken as no richer than at 1000 K and 1 bar, and all else is at 0 K.", "Only the nearest neighbours are listed, so longer bonds may be left out.", "The remaining notes are on the crystal's structure and ground state.", "The ground state's two gaps alone don't show whether spin–orbit coupling has inverted the bands.", "Without spin–orbit coupling, the gap in r²SCAN of a compound of Pb, Bi or Po can be far wider than the real one, as it is in PbTe and Bi₂Te₃.", "With spin–orbit coupling a gap in r²SCAN is usually too narrow, unless the bands are inverted, so it needn't be nearer the real one than the gap without."], "caution": "Some of these results are doubtful; see the notes after them.", "values": {"host_band_gap_eV": 1.05, "stable_charges": [1, 0], "transition_levels": [{"charges": "+1/0", "above_valence_band_eV": 0.59, "below_conduction_band_eV": 0.46}], "formation_energy_with_fermi_level_at_valence_band_top_eV": {"+1": 2.13, "0": 2.72, "-1": 3.86}, "formation_energy_with_fermi_level_in_mid_gap_eV": 2.65, "growth_for_these_energies": {"favours_the_defect": "most", "chemical_potentials_from_elements_at_0_K_eV": {"O": -6.44, "Bi": -3.4}, "in_equilibrium_with": ["solid Ca₂N from the Materials Project", "solid CaO from the Materials Project"]}, "unpaired_electrons": {"+1": 0, "0": 1}, "capture_of_a_carrier": {"charge_before": 0, "captures": "hole", "zero_phonon_line_eV": 0.59, "relaxation_energy_eV": 0.39, "mean_phonon_energy_meV": 35, "huang_rhys_factor": 11.1, "classical_barrier_to_nonradiative_capture_eV": 0.03, "emission_peak_if_radiative_eV": null, "emission_width_at_300_K_eV": null}}, "structure": {"cell": {"a": 4.885}, "sites": [["Ca", "3c", 0, 0.5, 0.5], ["Bi", "1a", 0, 0, 0], ["N", "1b", 0.5, 0.5, 0.5]], "relaxed_in": "r²SCAN", "starting_structure": "a measured one from the Crystallography Open Database"}, "ground_state": {"method": "r²SCAN", "program": "our DFT code", "energy_above_hull_meV_per_atom": 0, "magnetic_order": "none"}, "notes_on_the_results": {"notes": ["Aligned by the mean electrostatic potential, HSE06's valence-band top lies 0.25 eV below r²SCAN's, and its conduction-band bottom 0.10 eV above r²SCAN's, whose gap is 0.70 eV with the supercell's settings. These values leave out spin–orbit coupling, which narrows the ground state's gap by 0.34 eV. Unless it is said below, a deep level stays put while those edges move, so its depth changes by that edge's shift.", "The formation energies and levels are from single points in our DFT code with r²SCAN, at the same k-point, on the structures that VASP relaxed: the perfect cell's and the defect's at charges of +1, 0 and −1. The elements' energies are our DFT code's too, as the chemical potentials are. The structures, the spins, the orbitals that decide which states count and the relaxation that follows a capture are VASP's. So are r²SCAN's own gap and band edges above.", "No negative state was found to be stable in the gap (though the crossing (0/−1) lies only 0.09 eV inside the conduction band).", "At a charge of +1, it has 4 Ca at 2.36 Å, where Bi had 12 Ca at 3.45 Å (of which 8 Ca are now 3.91 to 4.87 Å away), and lies 1.6 Å off the site. At a charge of 0, with one unpaired electron, it has 4 Ca at 2.31 Å, where Bi had 12 Ca at 3.45 Å (of which 8 Ca are now 3.96 to 4.93 Å away), and lies 1.8 Å off the site.", "At a charge of 0 the defect can capture a hole from the valence-band top, which frees 0.59 eV. The atoms then move, by 2.3 amu^½ Å in mass-weighted distance, and give 0.39 eV to phonons, so the emission peaks at 0.21 eV. Of that relaxation, 0.14 eV is the correction for the cell's size, mostly for the ions' polarisation beyond it. The motion and its forces are only those within the cell. By the forces that set off that motion, the phonons' mean energy is 35 meV, and so the Huang–Rhys factor is 11. That makes the band 0.27 eV wide at half its height in the cold, and 0.36 eV at 300 K. The two states' parabolas cross 0.03 eV up, which is the classical barrier to capture without light. Any error in HSE06's gap passes into these energies. Stiff modes rule the phonons' mean energy, so the Huang–Rhys factor is a lower bound. By these energies so much of what the capture frees goes to phonons that it would hardly give light, so its peak and width are only for information. In our tests in GaN, this method's emission peaks were 0.15 to 0.9 eV too low."]}, "run_times": {"this_property": ["Our DFT code, HSE06 single point (5 atoms, 128 k-points): 8 s on 16 vCPUs (AMD EPYC).", "Our DFT code, r²SCAN single point with band energies (5 atoms, 256 k-points, bands at 4 k-points): 8 s on 4 vCPUs (Intel Xeon).", "Our DFT code, r²SCAN DFPT Γ-point phonons, permittivity and Born charges with their ground state (5 atoms, 500 k-points, 2,916-point k-mesh for the density and further k-points of its own for the field's response): 59 s on 4 vCPUs (AMD EPYC 9R45).", "pydefect, finite-size charge corrections, 11 runs: 2 to 3 s each on 4 vCPUs (AMD EPYC), summing to 23 s.", "Our DFT code, r²SCAN single point, 4 runs (50 atoms, 1 k-point): from 20 s to 50 s (spin-polarised) on 4 vCPUs (Intel Xeon), summing to 2.0 min.", "Its runs, timed or not, include those on the perfect crystal, and any on an element, but not those behind its hull of competing phases."]}}